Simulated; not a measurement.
{"formula": "MgTe", "space_group": "P4_2/mnm", "property": "infrared spectrum", "method": {"name": "r²SCAN+rVV10, from the harmonic vibrations at Γ and the Born charges, with the response to a field in r²SCAN", "program": "dft", "known_error": "In our tests of r²SCAN on 200 measured infrared and Raman lines of 41 crystals, half of the frequencies were within 1.6% and nine in ten within 7%, soft ones worst, but no intensity was compared with a measurement."}, "notes": ["Only a few kinds of bond are examined in naming a mode's motion, so it may also stretch others.", "The lines are at their harmonic, transverse frequencies. Stability away from Γ wasn't calculated. Intensities are areas, averaged over directions and for a mole of the formula as it's written. A relative one has the largest as 100, and is null where symmetry forbids the line. Brackets give the direction of the field that is absorbed. Only the main shares of the kinetic energy are given.", "The values leave out spin–orbit coupling.", "The remaining notes are on the crystal's structure and ground state.", "The gap in r²SCAN+rVV10 is typically 20 to 30% too narrow, by our tests.", "With spin–orbit coupling a gap in r²SCAN+rVV10 is usually too narrow, so it needn't be nearer the real one than the gap without."], "caution": "Some of these results are doubtful; see the notes after them.", "structure": {"cell": {"a": 7.739, "c": 4.643}, "sites": [["Mg", "4f", 0.1694, 0.1694, 0], ["Te", "4g", 0.1925, 0.8075, 0]], "relaxed_in": "r²SCAN+rVV10", "starting_structure": "a calculated one from the Alexandria database"}, "values": {"infrared_active_lines": 4, "strongest_line_cm-1": 229, "its_intensity_km_per_mol": 303, "total_intensity_km_per_mol": 526, "highest_polar_longitudinal_frequency_cm-1": 308, "lines": [{"frequency_cm-1": 9, "symmetry": "B1g", "relative_intensity": null, "raman_active": true, "kinetic_energy": "Te 88%"}, {"frequency_cm-1": 38, "symmetry": "Eg", "relative_intensity": null, "raman_active": true, "kinetic_energy": "Te 84%, Mg 16%"}, {"frequency_cm-1": 60, "symmetry": "B1u", "relative_intensity": null, "raman_active": false, "kinetic_energy": "Te 83%, Mg 17%"}, {"frequency_cm-1": 67, "symmetry": "A2g", "relative_intensity": null, "raman_active": false, "kinetic_energy": "Te 85%, Mg 15%"}, {"frequency_cm-1": 78, "symmetry": "A1g", "relative_intensity": null, "raman_active": true, "kinetic_energy": "Te 86%"}, {"frequency_cm-1": 95, "symmetry": "Eu (⊥ c)", "relative_intensity": 1, "raman_active": false, "kinetic_energy": "Te 93%"}, {"frequency_cm-1": 138, "symmetry": "B2g", "relative_intensity": null, "raman_active": true, "kinetic_energy": "Te 100%"}, {"frequency_cm-1": 197, "symmetry": "A2g", "relative_intensity": null, "raman_active": false, "kinetic_energy": "Mg 85%, Te 15%", "motion": "stretches Mg–Te"}, {"frequency_cm-1": 198, "symmetry": "B1g", "relative_intensity": null, "raman_active": true, "kinetic_energy": "Mg 88%", "motion": "stretches Mg–Te"}, {"frequency_cm-1": 229, "symmetry": "Eu (⊥ c)", "relative_intensity": 100, "raman_active": false, "kinetic_energy": "Mg 80%, Te 20%", "motion": "stretches Mg–Te"}, {"frequency_cm-1": 246, "symmetry": "B1u", "relative_intensity": null, "raman_active": false, "kinetic_energy": "Mg 83%, Te 17%", "motion": "stretches Mg–Te"}, {"frequency_cm-1": 252, "symmetry": "Eg", "relative_intensity": null, "raman_active": true, "kinetic_energy": "Mg 84%, Te 16%", "motion": "stretches Mg–Te"}, {"frequency_cm-1": 260, "symmetry": "A1g", "relative_intensity": null, "raman_active": true, "kinetic_energy": "Mg 86%", "motion": "stretches Mg–Te"}, {"frequency_cm-1": 261, "symmetry": "Eu (⊥ c)", "relative_intensity": 14, "raman_active": false, "kinetic_energy": "Mg 97%", "motion": "stretches Mg–Te"}, {"frequency_cm-1": 261, "symmetry": "A2u (∥ c)", "relative_intensity": 58, "raman_active": false, "kinetic_energy": "Mg 84%, Te 16%", "motion": "stretches Mg–Te"}, {"frequency_cm-1": 279, "symmetry": "B2g", "relative_intensity": null, "raman_active": true, "kinetic_energy": "Mg 100%", "motion": "stretches Mg–Te"}]}, "measured": ["Measured on MgTe (phase not stated): zone-centre LO phonon 292 cm⁻¹ (300 K, Raman spectroscopy)."], "ground_state": {"method": "r²SCAN+rVV10", "program": "dft", "energy_above_hull_meV_per_atom": 38, "magnetic_order": "none"}, "notes_on_the_results": {"notes": ["By symmetry, the optical modes are 2A1g + 2B1g + 2B2g + 2Eg, seen in Raman spectra alone; A2u + 3Eu, seen in infrared spectra alone; and 2A2g + 2B1u, seen in neither.", "The Born charges, as means over directions and each element's atoms, are 1.90 for Mg and −1.90 for Te. A line's dipole needn't follow from the mean Born charges, since their principal values run from −2.26 to −1.54 for Te.", "The lowest vibration at Γ, at 9 cm⁻¹, is too near zero to tell whether the crystal would distort.", "The remaining notes are on the crystal's structure and ground state.", "The crystal lies 38 meV per atom above another structure of this formula, a measured one (COD 1538744) in space group P6_3mc."]}, "run_times": {"this_property": ["r²SCAN+rVV10 finite-difference Γ-point phonons with their ground state (8 atoms, 45 k-points): 18 s on 16 vCPUs (Intel Xeon).", "r²SCAN DFPT permittivity and Born charges with their ground state (8 atoms, 45 k-points, further k-points of its own for the field's response): 37 s on 4 vCPUs (AMD EPYC).", "Together these used 7.3 vCPU-minutes."]}}